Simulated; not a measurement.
{"formula": "CaB2C6", "space_group": "Fmm2", "property": "lattice thermal conductivity", "of": {"temperature_K": 300}, "method": {"name": "the phonons' Boltzmann equation with three-phonon, four-phonon and isotope scattering, and wave-like tunnelling between branches, on forces from r²SCAN", "program": "The DFT code, phono3py 4.13 and FourPhonon 1.3, with our own scripts for the force constants", "known_error": "In our test of r²SCAN near 300 K on 44 crystals that are bonded in three dimensions, it lay typically 13% above single crystals' measured values and 50% above polycrystals', and one in ten was off by a factor of 2."}, "notes": ["The conductivity is a mean over directions, for the perfect lattice as it is at 0 K, whether or not that survives to this temperature.", "The force constants were fitted to the forces in 158 randomly displaced supercells, with Born charges found by perturbation theory with r²SCAN.", "The strongest bonds set the cubic forces' share, which says little of a loosely held atom.", "The carriers' medians are weighted by the heat that each mode carries, and that of the free path needn't be the product of the other two. These medians follow whichever modes still carry the heat, so more scattering can raise them.", "The carriers' speed along a direction is only its part that way, and the figures that name no direction are of the mean.", "Branches are counted from the lowest at each wavevector.", "The phonons' mesh has 1,100 wavevectors, and a listed mode's share of the heat is that of all its equivalent wavevectors together. The modes nearest Γ also stand for the longer waves that the mesh misses, so their shares, and those of the lowest frequencies, depend on the mesh.", "Tunnelling between branches is in the conductivity, and is left out of the shares of the heat and of the medians.", "The grains' walls are taken to scatter every phonon. The values by axis within one grain include tunnelling.", "The crystal is taken as perfectly ordered, and any mixing of its elements on one kind of site, as in a solid solution, would usually lower the conductivity, and greatly if their masses differ widely.", "An element's sites are numbered in the order in which the structure lists them.", "Wavevectors q are in the reciprocal axes of the conventional cell."], "structure": {"cell": {"a": 5.145, "b": 8.849, "c": 9.01}, "sites": [["Ca", "4a", 0, 0, 0], ["B", "8c", 0, 0.2422, 0.336], ["C", "8b", 0.25, 0.25, 0.0841], ["C", "8b", 0.25, 0.25, 0.4234], ["C", "8c", 0, 0.2483, 0.1648]], "relaxed_in": "r²SCAN", "starting_structure": "a calculated one from the Materials Project"}, "values": {"conductivity_W_per_m_K": 56, "conductivity_by_axis_W_per_m_K": {"a": 84, "b": 10, "c": 74}, "isotopically_pure_conductivity_W_per_m_K": 63, "conductivity_in_100_nm_grains_W_per_m_K": 40, "conductivity_by_axis_within_one_100_nm_grain_W_per_m_K": {"a": 60, "b": 6.4, "c": 53}, "frequency_below_which_heat_is_carried_in_100_nm_grains_cm-1": {"50%": 490, "90%": 829}, "percent_of_heat_by_the_lowest_three_branches_in_100_nm_grains": 13, "lattice_thermal_diffusivity_mm2_per_s": 35, "isochoric_heat_capacity_MJ_per_m3_K": 1.6, "heat_carriers": {"median_free_path_nm": 35, "median_speed_km_per_s": 9.9, "median_lifetime_ps": 3.4, "percent_of_heat_capacity_that_carries_half_the_heat": 8.4}, "heat_carriers_along_the_best_direction": {"median_speed_km_per_s": 8.9, "median_lifetime_ps": 3.2, "percent_of_heat_capacity_that_carries_half_the_heat": 5.3}, "heat_carriers_along_the_worst_direction": {"median_speed_km_per_s": 4.4, "median_lifetime_ps": 11, "percent_of_heat_capacity_that_carries_half_the_heat": 0.5}, "frequency_below_which_heat_is_carried_cm-1": {"50%": 455, "90%": 796}, "percent_of_heat_by_frequency_cm-1": {"0 to 100": 10, "100 to 200": 15, "200 to 300": 12, "300 to 400": 9, "400 to 500": 10, "500 to 600": 14, "600 to 700": 12, "700 to 800": 8, "800 to 900": 4, "900 to 1000": 3, "over 1000": 3}, "percent_of_heat_by_branch": {"1": 6, "2": 4, "3": 7, "4": 13, "5": 8, "6": 5, "7 to 27": 57}, "modes_that_carry_the_most_heat": [{"branch": 2, "at": "q = (1/11, 1/5, 0)", "equivalent_wavevectors": 4, "frequency_cm-1": 64, "speed_km_per_s": 8.3, "lifetime_ps": 36, "percent_of_heat": 1.1}, {"branch": 2, "at": "q = (1/11, 0, 0)", "equivalent_wavevectors": 2, "frequency_cm-1": 62, "speed_km_per_s": 8.8, "lifetime_ps": 55, "percent_of_heat": 0.8}, {"branch": 4, "at": "q = (0, 4/5, 1/5)", "equivalent_wavevectors": 4, "frequency_cm-1": 167, "speed_km_per_s": 18, "lifetime_ps": 7.0, "percent_of_heat": 0.6}, {"branch": 5, "at": "q = (1/11, 3/5, 1/5)", "equivalent_wavevectors": 8, "frequency_cm-1": 201, "speed_km_per_s": 17, "lifetime_ps": 3.1, "percent_of_heat": 0.5}, {"branch": 1, "at": "q = (0, 0, 1/5)", "equivalent_wavevectors": 2, "frequency_cm-1": 24, "speed_km_per_s": 3.2, "lifetime_ps": 190, "percent_of_heat": 0.5}, {"branch": 3, "at": "q = (1/11, 4/5, 1/5)", "equivalent_wavevectors": 8, "frequency_cm-1": 142, "speed_km_per_s": 11, "lifetime_ps": 7.6, "percent_of_heat": 0.5}, {"branch": 6, "at": "q = (1/11, 1/5, 2/5)", "equivalent_wavevectors": 8, "frequency_cm-1": 316, "speed_km_per_s": 15, "lifetime_ps": 4.2, "percent_of_heat": 0.5}, {"branch": 1, "at": "q = (1/11, 1/5, 1/5)", "equivalent_wavevectors": 8, "frequency_cm-1": 62, "speed_km_per_s": 6.2, "lifetime_ps": 16, "percent_of_heat": 0.5}], "heat_capacity_weighted_anharmonic_linewidth_percent_of_frequency": 0.94, "cubic_forces_at_classical_thermal_displacements_percent_of_harmonic": 9, "four_phonon_percent_of_heat_carrying_phonons_scattering": 4, "tunnelling_percent_of_conductivity": 1}, "ground_state": {"method": "r²SCAN", "program": "dft", "energy_above_hull_meV_per_atom": 42, "magnetic_order": "none"}, "notes_on_the_results": {"notes": ["The conductivity would be 5% higher without four-phonon scattering, and 5% lower in the relaxation-time approximation.", "Our own correction for the longest sound waves, which phono3py's mesh samples poorly, gives 3% of the conductivity.", "By the fitted force constants, the lowest optical mode at Γ is 109 cm⁻¹, moving the atoms mostly along a, with 65% of its kinetic energy on Ca and 28% on C (12% on C2); and the lowest mode of the waves that double the cell, at the zone-boundary point q = (0, 1, 0), is 62 cm⁻¹, moving the atoms mostly along a, with 77% of its kinetic energy on C (26% on C2 and 25% on C1) and 23% on B. A mode can be low because its atoms are heavy, so these shares needn't show which atom is held most loosely.", "A separate calculation of its harmonic spectrum, by frozen waves, found no imaginary mode at its own wavevectors.", "The remaining notes are on the crystal's structure and ground state.", "At its size, the gap in r²SCAN is typically 20 to 40% too narrow, by our tests, and can be under half the real one."]}, "run_times": {"this_property": ["Drawing of randomly displaced supercells: 2 s on 4 vCPUs (AMD EPYC).", "r²SCAN single point, 147 runs: from 4 s (27 atoms, 16 k-points) to 34 s (36 atoms, 12 k-points) on 4 vCPUs, summing to 30 min.", "r²SCAN single point, 15 runs (45 atoms): from 5 s (16 k-points) to 15 s (50 k-points) on 16 vCPUs, summing to 2.0 min.", "r²SCAN DFPT permittivity and Born charges with their ground state (9 atoms, 360 k-points, 1,080-point k-mesh for the density and further k-points of its own for the field's response): 36 s on 16 vCPUs (AMD EPYC).", "phono3py and FourPhonon, phonon Boltzmann transport with three-phonon scattering and randomly sampled four-phonon processes, after a fit of force constants to given forces (9 atoms, 1,100 three-phonon q-points): 5.1 min on 16 vCPUs (AMD EPYC).", "Together these used 4.1 vCPU-hours."]}}